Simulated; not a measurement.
{"formula": "Rb2PaF7", "space_group": "C2/c", "property": "Seebeck coefficient against doping and temperature", "of": {"carriers": "electrons"}, "method": {"name": "Boltzmann equation at a constant relaxation time, on HSE06's bands with spin–orbit coupling, as our own script fitted them to its levels and r²SCAN's", "program": "The DFT code and BoltzTraP2 26.3.1", "known_error": "In our only tests with gaps over 1 eV in r²SCAN, on three oxides and TiCoSb, whose gaps reach 2.2 eV, it fell short of all 14 measured coefficients, typically by a third."}, "notes": ["BoltzTraP2 interpolated the bands from 40 k-points that symmetry leaves distinct, and misses further points near the edges by about 1 meV.", "Each mass is that of one parabolic band with as many electrons and the same conductivity or Seebeck coefficient.", "While one sign of carrier conducts, the coefficient depends on how the relaxation time changes with energy, and not on its length. The second set of values has scattering in proportion to the density of states, which in doped crystals missed measurements by more, nearly always falling short, and sometimes had the wrong sign.", "Doping only moves the Fermi level in the static crystal's bands, which is crude at 10²¹ per cm³. Phonon drag and polarons are left out, and whether the crystal can be so doped or so heated isn't calculated.", "The remaining notes are on the crystal's structure and ground state.", "Few compounds of Pa have been made, so a missing competing phase is likelier than usual.", "Where empty 5f levels set the gap, that in r²SCAN can be far narrower than a hybrid functional's, and we haven't tested it against measurement.", "With spin–orbit coupling a gap in r²SCAN is usually too narrow, so it needn't be nearer the real one than the gap without."], "caution": "Some of these results are doubtful; see the notes after them.", "values": {"net_doping_per_cm3": [1e+18, 1e+19, 1e+20, 1e+21], "seebeck_coefficient_microvolt_per_K": {"300 K": [-832, -633, -434, -233], "600 K": [-876, -678, -480, -280], "900 K": [-890, -692, -493, -294]}, "seebeck_coefficient_with_scattering_by_density_of_states_microvolt_per_K": {"300 K": [-879, -681, -482, -287], "600 K": [-925, -726, -528, -329], "900 K": [-919, -721, -522, -321]}, "seebeck_coefficient_by_axis_microvolt_per_K": {"best conducting": {"300 K": [-831, -632, -434, -232], "600 K": [-876, -677, -479, -280], "900 K": [-890, -691, -493, -293]}, "second": {"300 K": [-849, -650, -452, -254], "600 K": [-893, -695, -496, -297], "900 K": [-902, -704, -505, -305]}, "third": {"300 K": [-831, -632, -434, -234], "600 K": [-888, -690, -492, -293], "900 K": [-906, -708, -509, -310]}}, "conductivity_over_relaxation_time_1e18_per_ohm_m_s": {"300 K": [0.00014, 0.0014, 0.014, 0.13], "600 K": [8.9e-05, 0.00089, 0.0089, 0.085], "900 K": [7e-05, 0.0007, 0.007, 0.068]}, "conductivity_over_relaxation_time_by_axis_1e18_per_ohm_m_s": {"best conducting": {"300 K": [0.0004, 0.004, 0.04, 0.37], "600 K": [0.00025, 0.0025, 0.025, 0.24], "900 K": [0.0002, 0.002, 0.02, 0.19]}, "second": {"300 K": [1.2e-05, 0.00012, 0.0012, 0.011], "600 K": [9e-06, 9e-05, 0.00089, 0.0088], "900 K": [7.5e-06, 7.5e-05, 0.00075, 0.0074]}, "third": {"300 K": [7.4e-06, 7.4e-05, 0.00073, 0.0068], "600 K": [5e-06, 5e-05, 0.00049, 0.0048], "900 K": [4.2e-06, 4.2e-05, 0.00041, 0.0041]}}, "fermi_level_above_the_conduction_band_bottom_eV": {"300 K": [-0.23, -0.17, -0.11, -0.05], "600 K": [-0.48, -0.36, -0.24, -0.12], "900 K": [-0.73, -0.55, -0.38, -0.19]}, "conductivity_mass_in_electron_masses": {"300 K": [200, 200, 200, 220], "600 K": [320, 320, 320, 330], "900 K": [400, 400, 410, 420]}, "seebeck_mass_in_electron_masses": {"300 K": [14, 14, 14, 13], "600 K": [9.7, 9.7, 9.7, 9.4], "900 K": [7.2, 7.2, 7.2, 6.9]}, "highest_power_factor_over_relaxation_time_1e10_W_per_m_K2_s": {"300 K": 0.7, "600 K": 0.67, "900 K": 0.58}, "doping_at_that_power_factor_per_cm3": {"300 K": 1e+21, "600 K": 1e+21, "900 K": 1e+21}, "seebeck_coefficient_at_that_power_factor_microvolt_per_K": {"300 K": -233, "600 K": -280, "900 K": -294}, "gap_of_these_bands_eV": 6.01}, "structure": {"cell": {"a": 14.114, "b": 6.972, "c": 8.208, "beta": 124.75}, "sites": [["Rb", "8f", 0.1723, 0.0093, 0.112], ["Pa", "4e", 0, 0.4733, 0.25], ["F", "4e", 0, 0.1563, 0.25], ["F", "8f", 0.073, 0.3712, 0.0798], ["F", "8f", 0.1102, 0.2864, 0.7911], ["F", "8f", 0.1713, 0.3821, 0.4872]], "relaxed_in": "r²SCAN", "starting_structure": "a measured one from the Crystallography Open Database"}, "ground_state": {"method": "r²SCAN", "program": "dft", "energy_above_hull_meV_per_atom": 0, "magnetic_order": "none"}, "notes_on_the_results": {"notes": ["The electrons are so heavy that they may hop rather than move in bands, which the calculation assumes.", "The bands are r²SCAN's, corrected by a fit to HSE06's own levels at 37 k-points. Near the edges the fit misses a point that is left out of it by about 1 meV, on average.", "The bands have a gap of 6.01 eV, against a gap of 4.33 eV in r²SCAN with spin–orbit coupling. HSE06 places f bands only roughly, so these results would be unreliable if the narrow f bands of Pa lay near a band edge, which this calculation doesn't tell.", "Within 0.3 eV of their bottom, the conduction bands have minima at the zone-boundary point k = (0.5, 0.5, 0) (one valley), at Γ (one valley), at the zone-boundary point k = (1, 0, 0) (one valley, 0.08 eV higher), at the zone-boundary point k = (1, 0, −0.5) (one valley, 0.14 eV higher) and further off at other points. Here k is in the reciprocal axes of the conventional cell. Valleys with a barrier of under 15 meV between them count as one.", "The electrons are so heavy that their band is probably the f band of Pa, so these values are unreliable.", "The values without an axis are for grains of all orientations side by side. In so low a symmetry the axes are the conductivity's principal ones, which are found anew at each doping and temperature. It can conduct under 5% as well along the second and along the third as it does at best, so the coefficient there is of little use.", "The highest power factor is sought among the dopings of 10¹⁷ to 10²¹ per cm³ that give the coefficient the carriers' own sign, and leave the Fermi level within 0.5 eV of the gap. At 300, 600 and 900 K it is still rising at one of those limits."]}, "run_times": {"this_property": ["r²SCAN+SOC single point with band energies, 3 runs (20 atoms, 30 k-points): from 23 s to 43 s (both of those: bands at 40 k-points) on 16 vCPUs, summing to 91 s.", "Gaussian-process model of a hybrid's correction to the bands, 3 runs: 1 to 2 s each on 4 vCPUs (AMD EPYC), summing to 5 s.", "HSE06+SOC single point with band energies, 3 runs (20 atoms, 16 k-points, light settings): from 14 min (bands at 9 k-points) to 17 min (bands at 12 k-points) on 32 vCPUs (Intel Xeon), summing to 45 min.", "BoltzTraP2, band interpolation and Boltzmann transport (20 atoms, 30 bands, 40 irreducible k-points): 8 s on 4 vCPUs (AMD EPYC).", "BoltzTraP2, band interpolation and search for valleys (20 atoms, 30 bands, 40 irreducible k-points): 2 s on 4 vCPUs (AMD EPYC).", "Together these used 24 vCPU-hours."]}}